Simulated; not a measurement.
{"formula": "BaGeTeO6", "space_group": "P-6c2", "property": "surface energy and band edges", "of": {"face": "(1 0 -1 3)", "terminations": ["O, with Ba (out of BaO) at 0.42 Å, O at 0.52 Å, GeO at 0.66 Å and O at 1.46 Å beneath it as cut", "O, with O (out of BaO) at 0.48 Å, TeO at 0.66 Å and O at 1.46 Å beneath it as cut"]}, "method": {"name": "r²SCAN on a slab", "program": "dft"}, "notes": ["The cut isn't flat, but goes round some atoms.", "The cut breaks 7.8 Ba–O (2.69 Å), 2.2 Ge–O (1.91 Å) and 2.2 Te–O (1.93 Å) bonds per nm², for the two new faces together.", "The slab's two sides differ, so its energy and stress are their means, and any pair of numbers is in the order of the terminations.", "The slab is bare and stoichiometric. A learned potential (PET-OMat) chose its cut.", "The values leave out spin–orbit coupling.", "The remaining notes are on the crystal's structure and ground state.", "The gap in r²SCAN is typically 20 to 30% too narrow, by our tests."], "caution": "Some of these results are doubtful; see the notes after them.", "values": {"mean_surface_energy_J_per_m2": null, "ionisation_energy_eV": null, "electron_affinity_eV": null}, "structure": {"cell": {"a": 5.109, "c": 11.669}, "sites": [["Ba", "2b", 0, 0, 0.25], ["Ge", "2c", "1/3", "2/3", 0], ["Te", "2e", "2/3", "1/3", 0], ["O", "12l", 0.0039, 0.3885, 0.093]], "relaxed_in": "r²SCAN", "starting_structure": "a calculated one from the Open Quantum Materials Database", "slab": {"atoms": 108, "thickness_A": 17.5, "surface_cell": {"a": 5.11, "b": 17.86, "gamma": 81.8}}}, "ground_state": {"method": "r²SCAN", "program": "dft", "energy_above_hull_meV_per_atom": 0, "magnetic_order": "none"}, "notes_on_the_results": {"notes": ["As cut, the slab has an electric field inside, from a polar cut or from charge that passes between its sides, and it wasn't relaxed. Another termination of this face needn't have one. Such a field tilts a slab's levels, and makes its energy depend on its thickness. So its figures are unreliable, and none is given as a value."], "on_the_method": {"known_error": "None applies, since it gives no value."}}, "run_times": {"this_property": ["The learned potential PET-OMat, first guess at the structure, which DFT may not use (18 atoms): 10 s on 4 vCPUs (AMD EPYC).", "The learned potential PET-OMat, screening and relaxations of candidate slabs, 4 runs (at most 128 atoms): from 75 s (1 face) to 7.5 min (13 faces) on 16 vCPUs (Intel Xeon), summing to 13 min.", "r²SCAN single point, 17 runs: from 34 s (54 atoms, 8 k-points, cell with vacuum) to 8.7 min (108 atoms, 44 k-points, cell with vacuum) on 16 vCPUs (AMD EPYC), summing to 55 min.", "r²SCAN single point, 7 runs: from 22 s (18 atoms, 48 k-points) to 70 s (36 atoms, 12 k-points, cell with vacuum) on 4 vCPUs, summing to 4.8 min.", "r²SCAN relaxation in a fixed cell (36 atoms, 8 k-points, cell with vacuum, 7 steps): 87 s on 4 vCPUs (Intel Xeon Platinum 8488C).", "r²SCAN relaxation in a fixed cell, 4 runs (cell with vacuum): from 41 s (72 atoms, 8 k-points, 2 steps) to 5.0 min (90 atoms, 24 k-points, 5 steps) on 16 vCPUs (AMD EPYC), summing to 9.2 min.", "r²SCAN single point with band energies, 2 runs (cell with vacuum): 2.8 min (72 atoms, 12 k-points, bands at 29 k-points) and 7.8 min (90 atoms, 55 k-points, bands at 22 k-points) on 16 vCPUs (AMD EPYC).", "r²SCAN single point with band energies (18 atoms, 32 k-points, bands at 1 k-point): 12 s on 4 vCPUs (AMD EPYC).", "HSE06 single point with band energies (18 atoms, 32 k-points, bands at 1 k-point): 29 s on 16 vCPUs (AMD EPYC).", "HSE06 single point, 2 runs (cell with vacuum): 7.4 min (36 atoms, 6 k-points) and 51 min (54 atoms, 8 k-points) on 16 vCPUs (AMD EPYC).", "Together these used 40 vCPU-hours.", "These runs were for 6 cuts of its faces together."]}}